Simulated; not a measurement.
{"formula": "Y2Ag2Zn15", "space_group": "R-3m", "property": "optical response and colour of a metal", "method": {"name": "r²SCAN", "program": "dft", "known_error": "In our tests on 21 metals, its reflectance near 633 nm missed the measured one by 4 percentage points in the median, but by 19 to 28 in copper, TiN and AuAl₂, and in an earlier test by 38 in VN."}, "notes": ["The spectrum is that of independent particles, without local fields or spin–orbit coupling. The free electrons' damping isn't calculated, but taken as 0.1 eV. The transitions between bands are smeared by 0.1 eV, and their lifetimes, which would smooth peaks and dips, are left out.", "A reflectance is a flat surface's at normal incidence, and the colour is that of its mirror reflection in daylight. They and ε are means over polarisations. The film is free-standing and has that mean ε, and the sunlight is AM1.5G. The sphere is far smaller than the wavelength, and a value for a range is a mean over photon energy. The dip is the lowest clear local minimum from 390 to 750 nm, and its place is only rough.", "The lowest plasmon is taken as the first energy at which ε₁ rises through zero with an ε₂ under 2, or under 5 if that zero is sharp. The strongest peak of energy loss can lie far higher. Over 8 eV ε₁ often grazes zero, so the plasmon can be many eV wide, and another zero could have counted. Its energy hasn't been tested against measurement."], "values": {"unscreened_plasma_energy_of_free_electrons_eV": 4.3, "least_unscreened_plasma_energy_over_polarisations_eV": 3.97, "polarisation_of_plasmon_and_onset": "along c", "lowest_plasmon_eV": 11.84, "interband_onset_eV": null, "reflectance_percent": {"450 nm": 62, "550 nm": 56, "633 nm": 55, "650 nm": 56}, "permittivity_at_633_nm": {"ε1": -1.6, "ε2": 18}, "dip_in_reflectance": {"wavelength_nm": 600, "reflectance_percent": 54}, "interband_ε2": {"0.5 eV": 128, "0.75 eV": 61, "1 eV": 42, "1.25 eV": 31, "1.5 eV": 24, "2 eV": 19, "3 eV": 18, "5 eV": 6.1}, "plasmonic_quality_−ε1/ε2_at_633_nm": 0.09, "colour_CIELAB": {"L*": 80, "a*": 1, "b*": -5, "C*": 5}, "sunlight_absorbed_by_an_opaque_piece_percent": 33, "daylight_through_a_10_nm_film_percent": 20, "width_of_hyperbolic_range_eV": 0.0, "absorption_of_a_small_sphere_in_water_um2_per_um3": {"400 to 700 nm": 12, "700 to 1350 nm": 4.5}, "mean_interband_ε2_from_800_to_2500_nm": 49}, "structure": {"cell": {"a": 8.941, "c": 13.021}, "sites": [["Y", "6c", 0, 0, 0.3419], ["Ag", "6c", 0, 0, 0.1067], ["Zn", "9d", 0.5, 0, 0.5], ["Zn", "18f", 0.2968, 0, 0], ["Zn", "18h", 0.1619, 0.8381, 0.4872]], "relaxed_in": "r²SCAN", "starting_structure": "a calculated one from the Alexandria database"}, "ground_state": {"method": "r²SCAN", "program": "dft", "energy_above_hull_meV_per_atom": 0, "magnetic_order": "none"}, "notes_on_the_results": {"notes": ["The free electrons' plasma energy is 4.30 eV (4.0 across c and 4.9 along c). The plasmon is given for light polarised along c, where the crystal conducts best. With the transitions between bands, the lowest plasmon lies at 11.84 eV, where that polarisation's ε₁ rises through zero and ε₂, with the free electrons' part, is 0.94.", "Up to 8 eV, the mean ε₂ of the transitions between bands has a local peak of 23 at 2.6 eV. For light polarised along c, the ε₂ of the transitions between bands is already over 1 at 0.3 eV, the lowest energy that is looked at, so no onset is given. A clear window, in which it stays under 1 just above the plasmon, is looked for only where the plasmon lies under 5 eV.", "At 633 nm, by axis, ε is 0.83 + 20i across c and −6.5 + 16i along c. Depending on the polarisation, it reflects 53% across c and 59% along c, a contrast of 6 points.", "The absorption of a small sphere of it in water has no strong, clear peak between 0.5 and 5 eV, but rises to 70 μm² per μm³ by 5 eV. The sphere's plasmon needs ε₁ near −3.5 and a small ε₂.", "From 1.92 eV to 2.13 eV, ε₁ is negative for one polarisation and positive for another. But to count as hyperbolic it has to be larger in size than ε₂ in both, and no such range is 0.05 eV wide. Within that stretch it comes nearest at 2.04 eV, where ε is 1.3 + 22i across c and −3.7 + 16i along c."]}, "run_times": {"this_property": ["r²SCAN single point with independent-particle optics (19 atoms, 200 k-points, 222 bands, k·p interpolation between the k-points): 3.9 min on 4 vCPUs (Intel Xeon)."]}}